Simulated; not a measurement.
{"formula": "NbCuGa", "space_group": "P2_1/m", "property": "optical response and colour of a metal", "method": {"name": "r²SCAN", "program": "dft", "known_error": "In our tests on 21 metals, its reflectance near 633 nm missed the measured one by 4 percentage points in the median, but by 19 to 28 in copper, TiN and AuAl₂, and in an earlier test by 38 in VN."}, "notes": ["The spectrum is that of independent particles, without local fields or spin–orbit coupling. The free electrons' damping isn't calculated, but taken as 0.1 eV. The transitions between bands are smeared by 0.1 eV, and their lifetimes, which would smooth peaks and dips, are left out.", "A reflectance is a flat surface's at normal incidence, and the colour is that of its mirror reflection in daylight. They and ε are means over polarisations. The film is free-standing and has that mean ε, and the sunlight is AM1.5G. The sphere is far smaller than the wavelength, and a value for a range is a mean over photon energy.", "r²SCAN puts the filled d bands of Cu too high, so any transitions from them begin too low, in a true metal by some tenths of an eV.", "The lowest plasmon is taken as the first energy at which ε₁ rises through zero with an ε₂ under 2, or under 5 if that zero is sharp. The strongest peak of energy loss can lie far higher. Over 8 eV ε₁ often grazes zero, so the plasmon can be many eV wide, and another zero could have counted. Its energy hasn't been tested against measurement."], "caution": "The crystal's structure or ground state is in some doubt; see the notes after the results.", "values": {"unscreened_plasma_energy_of_free_electrons_eV": 3.95, "least_unscreened_plasma_energy_over_polarisations_eV": 3.45, "polarisation_of_plasmon_and_onset": "in the direction in which the crystal conducts best", "lowest_plasmon_eV": 18.01, "interband_onset_eV": null, "reflectance_percent": {"450 nm": 52, "550 nm": 51, "633 nm": 52, "650 nm": 52}, "permittivity_at_633_nm": {"ε1": 5.0, "ε2": 22}, "interband_ε2": {"0.5 eV": 56, "0.75 eV": 40, "1 eV": 28, "1.25 eV": 24, "1.5 eV": 24, "2 eV": 22, "3 eV": 20, "5 eV": 9.9}, "colour_CIELAB": {"L*": 77, "a*": 1, "b*": -1, "C*": 1}, "sunlight_absorbed_by_an_opaque_piece_percent": 44, "daylight_through_a_10_nm_film_percent": 21, "width_of_hyperbolic_range_eV": 0.0, "absorption_of_a_small_sphere_in_water_um2_per_um3": {"400 to 700 nm": 11, "700 to 1350 nm": 5.1}, "mean_interband_ε2_from_800_to_2500_nm": 33}, "structure": {"cell": {"a": 3.094, "b": 4.015, "c": 7.198, "beta": 92.45}, "sites": [["Nb", "2e", 0.2066, 0.25, 0.1175], ["Cu", "2e", 0.7483, 0.25, 0.4623], ["Ga", "2e", 0.2799, 0.25, 0.7382]], "relaxed_in": "r²SCAN", "starting_structure": "a calculated one from the Alexandria database"}, "ground_state": {"method": "r²SCAN", "program": "dft", "energy_above_hull_meV_per_atom": 101, "magnetic_order": "none"}, "notes_on_the_results": {"notes": ["The free electrons' plasma energy is 3.95 eV (4.3 along b, 4.1 along a and 3.5 along c). The plasmon is given for light polarised in the direction in which the crystal conducts best. That polarisation's ε₁ first rises through zero at 1.20 eV, but with an ε₂ of 24 that is too damped to count as a plasmon. The lowest zero that is sharp, or has little loss, is the plasmon at 18.01 eV.", "For light polarised in the direction in which the crystal conducts best, the ε₂ of the transitions between bands is already over 1 at 0.3 eV, the lowest energy that is looked at, so no onset is given. A clear window, in which it stays under 1 just above the plasmon, is looked for only where the plasmon lies under 5 eV.", "At 633 nm, depending on the polarisation, the reflectance runs from 49 to 56%, a contrast of 7 points.", "The absorption of a small sphere of it in water has no strong, clear peak between 0.5 and 5 eV, but rises to 54 μm² per μm³ by 5 eV. The sphere's plasmon needs ε₁ near −3.5 and a small ε₂.", "From 3.54 eV to 4.34 eV, ε₁ is negative for one polarisation and positive for another, and that is the widest of several such stretches. But to count as hyperbolic it has to be larger in size than ε₂ in both, and no such range is 0.05 eV wide. Within that stretch it comes nearest at 3.84 eV, where ε is −1.7 + 13i at 19° from a and 1.7 + 13i at 17° from c.", "The remaining notes are on the crystal's structure and ground state.", "Started from a learned potential's guess instead, DFT relaxes the crystal into another form, with space group P4/nmm and 14.86 Å³ per atom, which is 26 meV per atom lower.", "The crystal lies 101 meV per atom above another structure of this formula, one from our own calculations in space group Cmcm."]}, "run_times": {"this_property": ["r²SCAN single point with independent-particle optics (6 atoms, 648 k-points, 324-point k-mesh for the optics, 84 bands, k·p interpolation between the k-points): 2.0 min on 4 vCPUs (Intel Xeon)."]}}